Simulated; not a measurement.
{"formula": "FeBr2", "space_group": "P-3m1", "property": "relaxed structure and ground state", "method": {"name": "vdW-DF3-opt2", "program": "VASP 6.6.1", "in_general": "The crystal is relaxed with density functional theory in VASP, a plane-wave PAW code, using vdW-DF3-opt2, a nonlocal van der Waals functional, with spin. DFT starts from a learned potential's guess (PET-MAD or PET-OMat) where that lies near the starting structure, and from the starting structure too where the guess goes far. A few collinear magnetic orders are tried wherever a moment survives, and the relaxation keeps the starting symmetry unless such an order lowers it. All this is at 0 K, for perfectly ordered crystals, without zero-point energy, spin–orbit coupling or a Hubbard U. VASP gives the energies, forces and stresses, and our own optimiser moves the atoms and the cell, with the stress corrected for the finite cutoff.", "caveats": ["This functional's exchange is a GGA's, which makes a magnetic insulator's gap far too narrow, or closes it. In our test rev-vdW-DF2 gave NiCl₂ 1.0 eV, where HSE06 gave 4.2.", "The ground state's runs didn't search the filling of the open d or f shell, so a state of lower energy, perhaps with a gap, may have been missed."]}, "notes": ["This functional's exchange is a GGA's, which makes a magnetic insulator's gap far too narrow, or closes it. In our test rev-vdW-DF2 gave NiCl₂ 1.0 eV, where HSE06 gave 4.2."], "structure": {"cell": {"a": 3.664, "c": 6.139}, "sites": [["Fe", "1a", 0, 0, 0], ["Br", "2d", "1/3", "2/3", 0.2454]], "relaxed_in": "vdW-DF3-opt2", "starting_structure": "a measured one from the Crystallography Open Database", "before_relaxation": {"space_group": "P-3m1", "cell": {"a": 3.776, "c": 6.227}, "sites": [["Fe", "1a", 0, 0, 0], ["Br", "2d", "1/3", "2/3", 0.2381]]}}, "values": {"volume_Å3_per_atom": 23.79, "density_g_per_cm3": 5.02, "formation_energy_eV_per_atom": -0.42, "band_gap_eV": 0.0, "magnetic_order": "antiferromagnetic", "net_spin_moment_μB_per_formula_unit": 0.0, "largest_atomic_spin_moment_μB": 3.44}, "measured": ["Measured at an unlisted temperature: a = 3.776 Å and c = 6.227 Å (Zeitschrift für Kristallographie - New Crystal Structures 216, 510, 2001; COD 8101148). The relaxed volume is 7.2% smaller. In the measured cell, the relaxed fractional coordinates put every atom within 0.05 Å of its measured place."], "notes_on_the_results": {"notes": ["Relaxed FeBr₂: space group P-3m1, 3 atoms in the primitive cell, 23.79 Å³ per atom, 5.02 g/cm³", "Neighbours: Fe has 6 Br at 2.60 Å [FeBr₆ octahedron]. Br has 3 Fe at 2.60 Å. The shortest Fe–Fe distance is 3.66 Å.", "The strongest bonds, judged by their lengths, form layers, and the shortest contact between those is Br–Br at 3.77 Å.", "DFT ends in this structure both from the starting structure and from a learned potential's guess.", "Formation energy: −0.420 eV per atom, from ferromagnetic bcc Fe (space group Im-3m) and solid Br₂ (space group Cmce).", "Magnetism: antiferromagnetic, with no net moment. Spins are parallel out to 3.66 Å, and opposed in all of the Fe–Fe pairs at 6.14 Å and in none at 6.35 Å. The spins form alternating (001) layers, 6.1 Å apart. The moments within atomic spheres, whose radii are about 0.4 of each atom's shortest bond and so grow with it, are Fe ±3.44, Br ±0.16 μB.", "This is the lowest state found from eight collinear starts. On the structure relaxed from parallel spins, rougher runs with fewer k-points give the states these energies in meV per Fe, by the share of Fe–Fe pairs that are opposed: this order (none at 3.67 Å, all at 6.18 Å and none at 6.35 Å), −9.3; none at 3.67 Å, half at 6.18 Å and none at 6.35 Å, −4.7; parallel, 0; 2/3 at 3.67 Å, none at 6.18 Å and 2/3 at 6.35 Å, +75. With each relaxed and with the full k-points, this state lies 9.6 meV per Fe below parallel spins. The list leaves out further states, from +75 up.", "The Fe ions lie on a symmetry axis with their d level partly filled, and no run started from a Jahn–Teller distortion that alternates from ion to ion. So vdW-DF3-opt2 could have missed a gap that needs such a distortion, or an order of the orbitals or charges.", "Band gap (vdW-DF3-opt2): none, so it is a metal. The density of states at the Fermi level, averaged over about 0.1 eV, is 0.76 per eV per atom."]}, "run_times": {"this_calculation": ["VASP, vdW-DF3-opt2 single point, 15 runs (light settings): from 21 s (3 atoms, 75 k-points, spin-polarised) to 4.6 min (12 atoms, 60 k-points, spin-polarised) on 16 vCPUs, summing to 20 min.", "The learned potential PET-OMat, finite-difference Hessian to precondition DFT's relaxation, 8 runs: from 7 s (6 atoms) to 12 s (3 atoms) on 4 vCPUs, summing to 78 s.", "VASP, vdW-DF3-opt2 relaxation, 8 runs: from 61 s (3 atoms, 196 k-points, 3 steps) to 21 min (3 atoms, 1,944 k-points, spin-polarised, 6 steps) on 16 vCPUs, summing to 45 min.", "VASP, vdW-DF3-opt2 single point with band energies (6 atoms, 972 k-points, bands at 127 k-points, spin-polarised): 4.2 min on 16 vCPUs (AMD EPYC).", "Together these used 18 vCPU-hours."]}}